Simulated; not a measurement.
{"formula": "CoBe3", "space_group": "I4/mmm", "property": "orbital make-up of the electronic states", "method": {"name": "r²SCAN, with Löwdin's projections of the states", "program": "our DFT code", "known_error": "In our tests on 61 crystals, our DFT code and VASP agreed within 0.05 eV on a centre and 1 point on a share nine times in ten, but another choice of orbitals often changes a share by 10 to 60% of itself, and typically moves a centre by 0.1 eV, or by 0.3 for an early metal's d and 0.7 for a metal's p."}, "notes": ["Our DFT code projects the states on free atoms' orbitals, made orthogonal by Löwdin's method, and our own script averages over energy, so counts and shares are approximate.", "A shell's centre is the mean energy of the middle 80% of its filled states, over all its element's atoms, and its marks are the means around their 10% and 90% points. Its count includes its share of the bonds, so a formally empty shell has one too.", "Energies are from the Fermi level, and states are counted down to −12 eV. A shell may have gaps between its marks, so its centre is a mean and needn't be a level. Weight in a distant band can pull a mark far out, and the centre too.", "Densities of states are of both spins, and are converged to about 5%, except beside narrow peaks and in dips. Those at the Fermi level are averaged over about 0.1 eV, so beside a steep edge they take in its tail.", "The remaining notes are on the crystal's structure and ground state.", "r²SCAN can give a metal moments that are too large, or that the real one lacks, and can choose the wrong order."], "caution": "Some of these results are doubtful; see the notes after them.", "structure": {"cell": {"a": 3.087, "c": 6.984}, "sites": [["Co", "2a", 0, 0, 0], ["Be", "2b", 0, 0, 0.5], ["Be", "4d", 0, 0.5, 0.25]], "relaxed_in": "r²SCAN", "starting_structure": "a calculated one from the Materials Project"}, "values": {"filled_shells": {"Co 3d": {"electrons_per_atom": 7.8, "centre_eV": -2.63, "lower_mark_eV": -4.5, "upper_mark_eV": -1.4}}, "states_at_the_fermi_level_per_eV_per_atom": 0.095, "mean_states_per_eV_per_atom_in_ranges_from_the_fermi_level": {"−1.5 to 0 eV": 0.31, "−0.3 to 0 eV": 0.099, "0 to 0.3 eV": 0.12, "0 to 1.5 eV": 0.31}, "shares_at_the_fermi_level_percent": {"Co 3d": 35, "the rest": 65}, "states_at_the_fermi_level_per_eV_per_atom_of_its_element": {"Co 3d": 0.13}}, "ground_state": {"method": "r²SCAN", "program": "our DFT code", "energy_above_hull_meV_per_atom": 0, "magnetic_order": "ferromagnetic"}, "notes_on_the_results": {"notes": ["Within 1.5 eV of the Fermi level the density of states, per eV and atom and averaged over about 0.1 eV, is highest (0.77) at −1.30 eV. Within 1.5 eV of the Fermi level it is lowest (0.095) at the Fermi level.", "The rest of the states lies in shells that aren't named, such as most elements' outer s, or in no orbital, as between the atoms. At the Fermi level it is so large that the named shells are a poor description. Most metals' empty p shells aren't projected on, so their neighbours' counts and shares take in part of that weight."]}, "run_times": {"this_property": ["Our DFT code, r²SCAN single point with density of states (4 atoms, 13×13×13 k-mesh, 23×23×23 k-mesh for the density of states, spin-polarised): 5 s on 16 vCPUs (AMD EPYC)."]}}